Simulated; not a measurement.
{"fragment": "CH3CHCHC", "formula": "C4H5", "face": "γ-TiAl(110)", "about": "Part of a network of reactions for the thermal atomic layer deposition of TiAl on itself. The slab was cut from the crystal at rev-vdW-DF2's lattice (a = 2.808, c = 4.064 Å), and is 8.4 Å thick, with its lowest 57% of atoms held and Al outermost. Its indices are those of the usual four-atom cell, whose a is √2 times that one. In rev-vdW-DF2 it had the lowest surface energy, by only 1 to 3%, of 8 endings of 5 low-index faces that aren't polar, each in its smallest cell, at chemical potentials midway between those of the film's equilibria with its two neighbouring solids. In rev-vdW-DF2's tests of this slab with Cl, CO and an adatom, a finer k-mesh than the energies' moved an energy of adsorption by up to 0.02 eV (1.3%), a wider cell (where the site was the same) by 0.02 eV (1.4%), and more held layers by 0.09 eV (6.0%), where the percentages are of those energies' mean size. The film is taken to be this form of the crystal, though it may grow in another, or be amorphous. The clean slab has no moment in rev-vdW-DF2, but r²SCAN+rVV10 has a magnetic state that is 5 meV an atom lower, which isn't used.", "method": "Plane-wave PAW DFT. rev-vdW-DF2 made the structures and vibrations, from starts that learned potentials proposed, and r²SCAN+rVV10, optB88-vdW and RPBE are single points on those structures. optB88-vdW is close kin to rev-vdW-DF2, so their agreement shows little, and RPBE has no dispersion, so it binds large fragments too weakly. A star marks what is adsorbed. Each fragment is alone in its cell on a clean face, where a film that grows is crowded and rough. Energies are electronic, with no zero-point energy unless they say so. The slab is Al48Ti36, with its lowest 48 atoms held, in a cell of 1.37 nm² by 27.5 Å, with a dipole correction. Its k-mesh is 2×2 shifted for structures and 3×3 for energies, which are extrapolated from a Gaussian smearing of 0.2 eV. Each energy had a search for lower electronic states. rev-vdW-DF2's also tested for a magnet, and the other methods have spin only where it found one. Free molecules and solids were relaxed in rev-vdW-DF2 too, in cells and meshes of their own, and each method has one cutoff for them and the slab. Atoms count as bonded within 1.22 times the sum of their covalent radii plus 0.1 Å, and hollows of different stacking aren't told apart. Wavenumbers are with the slab held still, so by the reduced mass the stretch of a bond to one of its atoms is too low, by up to about half where that atom is much the lighter.", "search": "The learned potential PET-MAD relaxed 112 starts, which were made by docking it at random sites. It then tried 64 changes to the lowest. Another learned potential relaxed 144 more starts. DFT relaxed 5 of the proposed structures.", "known_errors": ["Against 9 binding energies of H, O and small molecules on Ru, Rh and Ir, derived from measurements, the mean absolute error was 0.33 eV (29% of the mean size) in rev-vdW-DF2, 0.49 (43%) in r²SCAN+rVV10, 0.33 (29%) in optB88-vdW and 0.29 (25%) in RPBE. In rev-vdW-DF2, all of them were too strong. RPBE's error is mostly that of NH₃ and two alkanes, which it binds too weakly or not at all. In rev-vdW-DF2, 7 differences between them of over 0.2 eV (0.61 on average) were 25% off, and 100% had the right sign. So rev-vdW-DF2 missed our pass mark (0.2 eV and 25%, with differences under 50% off and 85% right in sign). Trends between faces are barely tested. No measured case had a halogen, a precursor or a large ligand, or was on Mo or a compound.", "A random 75 early fragments were searched again, about three times as hard and from another seed. In rev-vdW-DF2 that found a state over 0.1 eV lower (3% of a mean formation energy) in 6 of them, by at most 0.8 eV. The larger ones among them had had about 50 to 65 starts on PET-MAD, where later ones have 112."], "first_starts_that_became_something_else_on_PET-MAD": {"cyclo[CCH(CH3)CH]*": 3, "CH3CHCC* + H*": 2}, "formation_energy_eV": {"reaction": "4 CH4(g) → CH3CHCHC* + 5.5 H2(g)", "rev-vdW-DF2": 3.53, "r²SCAN+rVV10": 4.0, "optB88-vdW": 3.47, "RPBE": 4.63, "range": "1.16 eV, 30% of their mean size (0.53 eV without RPBE)", "signs": "agree"}, "in_rev-vdW-DF2": {"bonded": "C to 2 Al and 2 Ti; C to 1 Al", "bonds_to_the_slab_Å": {"C1–Ti(s)": [2.08, 2.21], "C1–Al(s)": [2.08, 2.11], "C2–Al(s)": [2.38]}, "own_bonds_Å": {"C1–C2": 1.47, "C2–H3": 1.1, "C2–C4": 1.37, "C4–H5": 1.1, "C4–C6": 1.49, "C6–H7": 1.1, "C6–H8": 1.1, "C6–H9": 1.1}, "bader_charge_e": -1.86, "bader_charges_e": {"C1": -1.69, "C2": -0.17, "H3": 0.01, "C4": -0.09, "H5": 0.01, "C6": 0.04, "H7": 0.01, "H8": 0.01, "H9": 0.01}, "work_function_eV": {"clean": 4.29, "with_it": 3.92}, "d_band_centre_of_the_bonded_atoms_when_clean_eV": 1.13, "largest_move_of_a_slab_atom_Å": 0.15, "wavenumbers_cm-1": "19 73 148 170 220 228 284 338 513 609 769 896 930 1006 1090 1098 1234 1267 1360 1421 1431 1527 2926 2948 2967 3005 3022", "poses_and_their_eV_above_it_on_the_structures_mesh": [["C to 2 Al and 2 Ti; C to 1 Al", 0.0], ["C to 2 Al and 2 Ti; C to 1 Al (×2)", 0.22]], "structure_Å": "C1 0.00 0.00 0.36; C2 0.37 0.27 1.76; H3 0.19 1.29 2.14; C4 1.00 -0.60 2.61; H5 1.12 -1.64 2.29; C6 1.48 -0.24 3.97; H7 0.98 -0.85 4.74; H8 2.56 -0.44 4.08; H9 1.30 0.82 4.20; Ti(s) 0.04 -1.32 -1.24; Ti(s) 0.02 1.45 -1.32; Al(s) 2.09 0.04 0.14; Al(s) -2.06 0.06 0.07"}, "run_times": ["a search for a fragment's poses with the learned potential PET-MAD (93 atoms): 1,912 s on 16 vCPUs (Intel Xeon).", "relaxations with a learned potential, and not DFT (93 atoms): 26 s on one shared H100.", "rev-vdW-DF2 relaxation of a slab, 6 runs (84 to 93 atoms): 24 to 938 s each on 16 vCPUs (AMD EPYC, Intel Xeon).", "rev-vdW-DF2 single point on a slab, with a search for lower electronic states, 3 runs (84 to 93 atoms): 22 to 651 s each on 16 vCPUs (AMD EPYC, Intel Xeon).", "r²SCAN+rVV10 single point on a slab, with a search for lower electronic states, 2 runs (84 to 93 atoms): 122 to 857 s each on 16 vCPUs (AMD EPYC, Intel Xeon).", "optB88-vdW single point on a slab, with a search for lower electronic states, 2 runs (84 to 93 atoms): 37 to 252 s each on 16 vCPUs (AMD EPYC, Intel Xeon).", "RPBE single point on a slab, with a search for lower electronic states, 2 runs (84 to 93 atoms): 27 to 36 s each on 16 vCPUs (AMD EPYC).", "rev-vdW-DF2 force constants of an adsorbate by finite differences in the DFT code, 2 runs (93 atoms): 315 to 378 s each on 16 vCPUs (AMD EPYC)."]}